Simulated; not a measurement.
{"formula": "Mg3Ru2CuSn3", "space_group": "P-62m", "property": "Mössbauer parameters", "of": {"nucleus": "99Ru"}, "method": {"name": "r²SCAN", "program": "dft", "known_error": "In our tests its isomer shifts missed 11 measured ones by 0.06 mm/s on average, of a range of 1.9."}, "notes": ["The parameters are for atoms at rest. Velocities are for the γ ray of 89.4 keV. The coupling is eQVzz, for the excited level's tabulated quadrupole moment Q of +231 mb (Stone, IAEA, INDC(NDS)-0833, 2021).", "The isomer shift is against Ru metal, from the density at the nucleus by a straight line that is fitted to the measured shifts of 11 sites. Four of those are complex ions, which we calculated in salts of our own choice. We haven't compared this nucleus's calculated couplings with measured ones.", "Spin–orbit coupling is left out, which can move the gradients at and beside Sn. In our tests it moved some heavy elements' by next to nothing, and Bi's in Bi₂Se₃ by over half."], "structure": {"cell": {"a": 7.394, "c": 3.31}, "sites": [["Mg", "3f", 0.2708, 0, 0], ["Ru", "2c", "1/3", "2/3", 0], ["Cu", "1b", 0, 0, 0.5], ["Sn", "3g", 0.6191, 0, 0.5]], "relaxed_in": "r²SCAN", "starting_structure": "a calculated one from the Alexandria database"}, "values": {"sites": {"Ru": {"isomer_shift_mm_per_s": -0.68, "quadrupole_coupling_mm_per_s": 0.53, "Vzz_1e21_V_per_m2": 6.82, "asymmetry": 0, "Vzz_axis": "along c"}}}, "ground_state": {"method": "r²SCAN", "program": "dft", "energy_above_hull_meV_per_atom": 93, "magnetic_order": "none"}, "notes_on_the_results": {"notes": ["By Löwdin's projections, Ru's d orbitals hold 7.81 electrons, and dxy + dx²−y² − (dxz + dyz)/2 − dz² is +0.34, with z along the axis of Vzz. These counts move charge from anions to cations, so they compare only between sites with like neighbours, and to about 0.03 electron. A positive imbalance makes Vzz more positive, but uneven p orbitals, which aren't counted, often outweigh it."]}, "run_times": {"this_property": ["r²SCAN single point with electric field gradients (9 atoms, 3,025 k-points): 21 s on 16 vCPUs (AMD EPYC).", "r²SCAN single point with electric field gradients (9 atoms, 1,539 k-points): 41 s on 4 vCPUs (AMD EPYC).", "r²SCAN single point (9 atoms, 735 k-points): 36 s on 4 vCPUs (AMD EPYC).", "Together these used 11 vCPU-minutes."]}}